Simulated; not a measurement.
{"subject": "Diffusion of one Cu adatom on Al(111) with Cr in a quarter of its top layer", "series": ["Adatoms on Al(111) with Cr in a quarter of its top layer, in which the adatom changes", "Cu adatoms on Al(111), with a solute in a quarter of its top layer, in which the solute changes"], "substrate": "The cell has Al₆₀Cr₄ and one adatom, in 11.35 × 11.35 Å at 60°, and is 22.5 Å high. It was cut from the fcc crystal (a = 4.014 Å in PBEsol), with close-packed rows along x, and its lowest 32 atoms are held. The added element's arrangement is a chosen model, p(2×2), and wasn't compared with others, such as mixed, clustered or misfitted ones. In PBEsol the slab's moments of over 0.3 μB are all parallel. The clean slab was relaxed in each semilocal method, also from one random shake, which found nothing lower by over 0.02 eV. No other reconstruction was tried, whatever the real face does.", "method": {"PBEsol": "Plane-wave PAW in the DFT code, with a cutoff of 420 eV (the middle of a smooth one), 3 × 3 k-points centred on Γ, Gaussian smearing of 0.15 eV extrapolated to zero, and a dipole correction. Spin is collinear, with a free moment. Each site and saddle is converged to 0.03 eV/Å on DFT's own forces, and each saddle's DFT curvature along its path is negative or nearly zero, unless a doubt says otherwise. Forces had an SCF tolerance of 1e-6 eV an atom, which is looser than the default. Each energy had the default, and the program's search for lower electronic states. In a magnetic slab that search keeps the order of the slab's moments.", "r²SCAN+rVV10": "Converged in the same way at its own lattice constant (-0.6%), with a cutoff of 510 eV. PBEsol's points didn't give its barriers, so it had a search of its own, from those paths.", "RPBE": "Converged in the same way at its own lattice constant (+1.3%), with a cutoff of 420 eV. Its points began at PBEsol's, and it had no search of its own for other sites or paths.", "search": "The learned potential PET-OMat-S v1.0.0, corrected to this case's 21 PBEsol points, proposed the structures. From 9 unlike places it found 4 sites and traced 5 paths between sites, and 3 exchanges with one surface atom, of which DFT followed the lowest if it came within about 0.6 eV of the hops. Every energy here is DFT's, but which sites a saddle joins, and the stability of each point in other directions, rest on that corrected potential.", "left_out": "The energies have no zero-point or thermal part, and no spin–orbit coupling. The cell is neutral, and the surface has no defects but those named."}, "known_errors": ["No measurement on a strained, capped, alloyed or partly covered metal was compared. Against 87 measured barriers on flat faces, mostly of metals, r²SCAN+rVV10's median error is 26% (0.08 eV), more often too high than too low, which misses our mark of 20%. Between cases that share an adatom or a substrate and differ by over 0.1 eV, it has the right order in 169 of 186 pairs, with a mean error of 47% of the mean difference. The measurements have errors too, and those of different laboratories sometimes differ severalfold. On the 67 that all three have, the median errors are 25% in r²SCAN+rVV10, 26% in PBEsol and 19% in RPBE.", "Against 26 measured adsorption energies of metal atoms, nearly all on metals, r²SCAN+rVV10's median error is 26% (0.53 eV; always guessing the measured median gives 15%), and it binds too strongly in 21. That misses our mark of 10%.", "A harder search from other starts, begun on another potential, was made for 24 random cases of this sort. It changed none of 31 barriers by over 0.03 eV, and 2 more had a value in only one of the searches. Rearranged structures are only met by chance, and it met one over 0.1 eV below the usual search's lowest in 1 of those cases. In one its lowest site was 1.6 eV (20%) higher.", "In 15 random cases on flat metals, two more layers with a finer k-mesh and more vacuum changed barriers by a mean of 0.01 eV (2% of their mean size) and at most 0.03 eV, and adsorption energies by a mean of 0.04 eV (1% or less of their mean size) and at most 0.14 eV. In 1 case the larger cell gave no barrier. In one more the two cells' lowest sites were unlike structures, 2.8 eV apart.", "In 11 random cases on flat metals, a wider cell changed barriers by a mean of 0.01 eV (3% of their mean size) and at most 0.07 eV, and adsorption energies by a mean of 0.04 eV (1% of their mean size) and at most 0.11 eV. In one more the two cells' lowest sites were unlike structures, 1.1 eV apart."], "meanings": "An adsorption energy is from the clean slab and the free atom, and is negative where the atom binds. A barrier for hopping is the highest saddle on the lowest route that was found from the adatom's lowest site to a copy of it, less that site's energy. A structure counts as rearranged, and not as a site, if an atom of the slab has left its place, or if the adatom lies over 2 Å below where it would touch the slab from above (by covalent radii). In an exchange the adatom takes a surface atom's place, and that atom becomes the adatom. Its barrier also counts from the lowest site.", "doubts": ["Some of these results are doubtful; see the notes after them."], "energies_eV": {"barrier for hopping, in the easiest direction": {"PBEsol": 0.236, "r²SCAN+rVV10": 0.117, "RPBE": 0.119}, "barrier for exchange with a surface atom": {"PBEsol": 0.306, "RPBE": 0.616}, "adsorption energy": {"PBEsol": -3.133, "r²SCAN+rVV10": -2.976, "RPBE": -2.349}, "adsorption energy in the rearranged structure": {"PBEsol": -3.372}}, "agreement_between_methods": ["The barrier for hopping spans 0.119 eV among these 3 methods, or 76% of their mean size.", "The adsorption energy spans 0.784 eV among these 3 methods, or 28% of their mean size.", "Of the easiest hop and exchange, the easiest hop is lower in PBEsol and RPBE.", "They agree on the sign of each energy that more than one of them gives."], "rates_per_second": {"about": "At 25, 100, 250 and 400 °C, for crossing one copy of that saddle from the site that its barrier counts from, by transition-state theory with no tunnelling or recrossing. Every method takes PBEsol's prefactors, which treat the adatom alone, on a held slab, as a quantum harmonic oscillator. The prefactors haven't been checked against measurements, and an error of 0.1 eV in a barrier changes a rate 49-fold at 25 °C and 5.6-fold at 400 °C.", "hopping, in the easiest direction": {"prefactor": "1.9e12, 1.9e12, 1.9e12, 1.9e12 (from vibrations of 2.7, 3.2 and 4.9 THz at the site, and 4.4 and 5.0 THz across the saddle)", "note": "The barrier is under 3 kT from 250 °C in r²SCAN+rVV10 and RPBE. The motion is then no longer by separate hops, and the rate is only a scale.", "PBEsol": "2.0e8, 1.3e9, 1.0e10, 3.3e10", "r²SCAN+rVV10": "2.0e10, 5.1e10, 1.4e11, 2.6e11", "RPBE": "1.9e10, 4.8e10, 1.4e11, 2.5e11", "fastest_over_slowest": "1.0e2, 40, 14, 7.8"}, "exchange with a surface atom": {"prefactor": "1.9e12, 1.9e12, 1.9e12, 1.9e12 (assumed to be that for hopping in the easiest direction, so these rates may be tenfold off or more)", "PBEsol": "1.3e7, 1.4e8, 2.2e9, 9.9e9", "RPBE": "7.5e1, 9.3e3, 2.3e6, 4.7e7", "fastest_over_slowest": "1.7e5, 1.5e4, 9.7e2, 2.1e2"}}, "routes_in_PBEsol": {"barrier for hopping, in the easiest direction": "Routes of this height span the whole plane. On the corrected potential one of them has 4 moves, of 1.4, 1.4, 1.9 and 1.9 Å, and advances by (2.8, 4.9) Å.", "barrier for exchange with a surface atom": "On the corrected potential the Al atom that is pushed out ends 3.0 Å from where the adatom was."}, "sites_and_saddles_in_PBEsol": {"lowest site": {"place": "0.3 Å from an hcp hollow (above an atom of the second layer)", "nearest_neighbours_A": "1 Cr at 2.37, 1 Al at 2.43, 1 Al at 2.44", "height_over_the_clean_slab's_outermost_atom_A": 1.55, "most_displaced_atom_of_the_slab": "Cr, by 0.13 Å", "adatom's_Bader_charge_e": -0.8, "adatom's_Hirshfeld_moment_muB_along_the_top_layer's": 0.03, "change_in_the_work_function_eV": -0.08, "atoms_around_the_adatom_A": "Cu 0.00 0.00 0.00; Cr -0.01 -1.49 -1.83; Al 1.48 1.16 -1.54; Al -1.49 1.15 -1.54; Al 2.79 -1.36 -1.54; Al -2.80 -1.36 -1.54; Al -0.01 0.26 -3.82; Al -0.01 3.59 -1.55"}, "saddle of the hop": {"energy_over_the_lowest_site_eV": 0.236, "place": "a bridge", "nearest_neighbours_A": "2 Al at 2.32, 1 Al at 2.77, 1 Cr at 2.91", "height_over_the_clean_slab's_outermost_atom_A": 1.57, "most_displaced_atom_of_the_slab": "Al, by 0.21 Å", "adatom's_Bader_charge_e": -0.93, "adatom's_Hirshfeld_moment_muB_along_the_top_layer's": -0.02, "change_in_the_work_function_eV": -0.07, "adatom's_rough_share_of_the_motion_along_the_path": 0.94, "atoms_around_the_adatom_A": "Cu 0.00 0.00 0.00; Al -1.61 0.01 -1.66; Al 1.62 0.01 -1.66; Al 0.00 2.38 -1.41; Cr 0.00 -2.36 -1.69; Al 0.00 -0.79 -3.86; Al -2.89 -2.46 -1.57; Al 2.89 -2.46 -1.57; Cr -2.86 2.48 -1.79; Cr 2.86 2.48 -1.79"}, "saddle of the exchange": {"energy_over_the_lowest_site_eV": 0.306, "nearest_neighbours_A": "1 Al at 2.32, 1 Cr at 2.37, 1 Al at 2.43, 1 Al at 2.51, 1 Al at 2.53", "height_over_the_clean_slab's_outermost_atom_A": 0.22, "most_displaced_atom_of_the_slab": "Al, by 1.41 Å, with its neighbours 1 Cu at 2.32, 1 Cr at 2.42 Å", "adatom's_Bader_charge_e": -1.36, "adatom's_Hirshfeld_moment_muB_along_the_top_layer's": 0.03, "change_in_the_work_function_eV": 0.02, "adatom's_rough_share_of_the_motion_along_the_path": 0.52, "atoms_around_the_adatom_A": "Cu 0.00 0.00 0.00; Al -1.02 -1.95 0.75; Cr 1.47 1.73 -0.68; Al -1.99 1.38 -0.19; Al -0.36 0.62 -2.40; Al 2.32 -0.99 -0.22; Al 0.96 -1.89 -2.56; Al -1.79 -1.90 -2.37; Al -3.38 -1.11 -0.26; Al 2.43 0.50 -2.61; Al 0.93 -3.54 -0.27; Al -0.40 3.79 -0.28; Al -3.25 0.53 -2.54; Al 0.90 3.10 -2.64; Al 3.96 1.39 -0.12"}, "end of the exchange": {"nearest_neighbours_A": "1 Al at 2.44, 1 Al at 2.50, 1 Al at 2.55, 1 Al at 2.62, 1 Al at 2.63, 1 Al at 2.73, 1 Cr at 2.73, 1 Al at 2.80", "height_over_the_clean_slab's_outermost_atom_A": -0.37, "most_displaced_atom_of_the_slab": "Al, by 2.02 Å, with its neighbours 1 Cu at 2.44, 1 Cr at 2.49 Å", "place": "in the place of the atom that it pushed out", "adatom's_Bader_charge_e": -1.33, "adatom's_Hirshfeld_moment_muB_along_the_top_layer's": -0.01, "change_in_the_work_function_eV": 0.0, "atoms_around_the_adatom_A": "Cu 0.00 0.00 0.00; Al -0.88 -1.20 1.93; Al -0.15 1.53 -1.97; Al 1.26 -0.95 -2.00; Al 2.59 -0.13 0.37; Al -1.55 -0.98 -1.89; Al -1.52 2.24 0.37; Cr 1.31 2.40 0.12; Al 1.15 -2.52 0.35; Al -2.98 -0.18 0.36; Cr -1.66 -2.72 0.11; Al 2.69 1.51 -1.96; Al -3.00 1.48 -1.95; Al -0.18 -3.42 -1.95"}, "other site 1": {"energy_over_the_lowest_site_eV": 0.0, "place": "0.3 Å from an fcc hollow (above no atom of the second layer)", "nearest_neighbours_A": "1 Cr at 2.37, 2 Al at 2.44", "height_over_the_clean_slab's_outermost_atom_A": 1.58, "most_displaced_atom_of_the_slab": "Cr, by 0.12 Å", "adatom's_Bader_charge_e": -0.78, "adatom's_Hirshfeld_moment_muB_along_the_top_layer's": 0.03, "change_in_the_work_function_eV": -0.08, "atoms_around_the_adatom_A": "Cu 0.00 0.00 0.00; Cr -1.27 -0.74 -1.86; Al 0.29 1.85 -1.56; Al 1.75 -0.68 -1.56; Al -2.57 1.74 -1.55; Al 0.22 -3.10 -1.55; Al 3.10 1.78 -1.57; Al -1.16 0.95 -3.87; Al 0.25 -1.48 -3.87"}}, "in_the_other_searches": {"r²SCAN+rVV10": {"lowest site": {"place": "an fcc hollow (above no atom of the second layer)", "nearest_neighbours_A": "3 Al at 2.38", "size_of_the_adatom's_moment_muB": 0.05}, "saddle of the easiest hop": {"place": "a bridge", "nearest_neighbours_A": "2 Al at 2.33, 1 Cr at 2.81", "size_of_the_adatom's_moment_muB": 0.01}}}, "clean_surface": {"work_function_eV": {"PBEsol": 4.18, "r²SCAN+rVV10": 4.22, "RPBE": 4.02}, "largest_Hirshfeld_moment_of_an_atom_muB": {"PBEsol": 2.78, "r²SCAN+rVV10": 3.46, "RPBE": 3.16}}, "free_atom": {"moment_muB": {"PBEsol": 1.0, "r²SCAN+rVV10": 1.0, "RPBE": 1.0}}, "notes_on_the_results": {"doubts": ["The search met a structure in which the atom has gone beneath the surface, or displaced or reacted with its atoms, and which is 0.24 eV lower in PBEsol and 0.26 eV lower in r²SCAN+rVV10. So any barriers are those of a metastable adatom. In PBEsol that structure is the exchange's end."]}, "run_times": ["r²SCAN+rVV10 relaxation of a bulk metal in the DFT code (1 atoms): 7 s on 8 vCPUs (AMD EPYC).", "r²SCAN+rVV10 relaxation of a clean slab (64 atoms): 192 s on 16 vCPUs (AMD EPYC).", "PBEsol relaxation of a bulk metal in the DFT code (1 atoms): 5 s on 8 vCPUs (AMD EPYC).", "PBEsol relaxation of a clean slab, 2 runs (64 atoms): 19 s each on one H100.", "search for sites and paths on the learned potential PET-OMat-S v1.0.0 (65 atoms): 235 s on 8 vCPUs (AMD EPYC).", "PBEsol single points that steer the search in the DFT code, 6 runs (65 atoms): 11 to 16 s each on one H100.", "search for sites and paths on the learned potential PET-OMat-S v1.0.0, corrected to the DFT points so far, 6 runs (65 atoms): 199 to 329 s each on 8 vCPUs (AMD EPYC, Intel Xeon).", "PBEsol points that settle a minimum, and its search for lower states, in the DFT code, 4 runs (65 atoms): 30 to 40 s each on one H100.", "PBEsol points that settle a saddle, and its search for lower states, in the DFT code, 2 runs (65 atoms): 39 to 51 s each on one H100.", "PBEsol single point of a clean slab, with the search for lower states, in the DFT code (64 atoms): 32 s on one H100.", "PBEsol states of a free atom in the DFT code (1 atoms): 11 s on 8 vCPUs (AMD EPYC).", "PBEsol single points for the adatom's vibrations in the DFT code, 2 runs (65 atoms): 26 to 31 s each on one H100.", "r²SCAN+rVV10 single point of a clean slab, with the search for lower states, in the DFT code (64 atoms): 27 s on one H100.", "r²SCAN+rVV10 states of a free atom in the DFT code (1 atoms): 30 s on 8 vCPUs (AMD EPYC).", "r²SCAN+rVV10 points that settle a minimum, and its search for lower states, in the DFT code, 4 runs (65 atoms): 30 to 38 s each on one H100.", "r²SCAN+rVV10 points that settle a saddle, and its search for lower states, in the DFT code, 3 runs (65 atoms): 27 to 41 s each on one H100.", "r²SCAN+rVV10 single points that steer the search in the DFT code, 3 runs (65 atoms): 12 to 18 s each on one H100.", "RPBE relaxation of a bulk metal in the DFT code (1 atoms): 6 s on 8 vCPUs (AMD EPYC).", "RPBE relaxation of a clean slab, 2 runs (64 atoms): 17 to 20 s each on one H100.", "RPBE single point of a clean slab, with the search for lower states, in the DFT code (64 atoms): 20 s on one H100.", "RPBE states of a free atom in the DFT code (1 atoms): 11 s on 8 vCPUs (AMD EPYC).", "RPBE points that settle a minimum, and its search for lower states, in the DFT code, 3 runs (65 atoms): 23 to 36 s each on one H100.", "RPBE points that settle a saddle, and its search for lower states, in the DFT code, 2 runs (65 atoms): 30 to 47 s each on one H100."]}